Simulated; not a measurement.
{"material": "amorphous Ga₆₅In₂₇Zn₈ oxide", "family": "amorphous oxide semiconductors", "design": {"base": "Ga", "second": "Zn", "second_percent": 8, "third": "In", "third_percent": 27, "fourth": null, "fourth_percent": 0}, "nominal_atomic_percent": {"Ga": 26.42, "In": 10.98, "O": 59.35, "Zn": 3.25}, "method": "One cell of this glass, which learned potentials quenched from the melt and DFT then relaxed. One cell's values scatter about the glass's. Springs kept the hot anions from pairing. So fast a quench leaves more disorder than a real glass has, and the composition may really crystallise or unmix. VASP then calculated the cells in r²SCAN+rVV10 at one k-point, without spin. A cell counts as relaxed if no force is over 0.15 eV/Å. A learned potential proposes how the ions follow a strain or a field, and directions in which it slides are pinned. That can leave one cell's modulus a fifth too high. The moduli are Voigt's averages, an upper bound. Neighbours are counted within 1.32 times the cation's usual distance to its three nearest anions, and their means are over the cations. The mean bond length averages each kind of bond's median. The formation energy is from the elements' crystals and molecules, whose runs had their own cutoff and k-meshes, with no correction. The electrons' responses are plain r²SCAN's. ε∞ is from our DFT code, by perturbation theory on a 3×3×3 mesh, with the cells as VASP had relaxed them. The ions' part of κ is VASP's, with Born charges from a finite field at one k-point. The spectrum is VASP's, of independent electrons on a 3×3×3 mesh, with the empty bands raised by HSE06's shift. Tauc's line is fitted where α is 30,000 to 200,000 per cm, and no gap is given where it ends well below the cells' lowest transitions. The index is at 633 nm, from our DFT code's ε∞, with that spectrum's dispersion.", "check_against_measurements": {"summary": "Against measurements on dense films and bulk glasses of oxides and oxynitrides, this method's mean error, and its root-mean-square error in a change, were: density 1% low and 5% (45 cases); Young's modulus 18% low and 21% (29 cases); index 1% high and 3% (34 cases); dielectric constant κ 3% low and 37% (76 cases); Tauc gap 13% low and 23% (31 cases, and 1 with no value). Over amorphous materials of all sorts, they were 1% high and 2% for 50 bond lengths, and 1% high and 13% for 53 coordination numbers. No formation energy or thermal conductivity was compared. Those cases had ε∞ from VASP's finite field at one k-point, so the index and κ with our DFT code's ε∞ haven't been compared with measurements.", "properties": {"density": {"bar": "met", "least_change_taken_as_resolved": "12%"}, "Young's modulus": {"bar": "missed, with an error in a change of 21% (23% among films), against a bar of 11% and 64% for predicting no change", "least_change_taken_as_resolved": "26%"}, "refractive index": {"bar": "missed, with an error in a change of 4.1% among films, against a bar of 3.5% and 19% for predicting no change", "least_change_taken_as_resolved": "7%"}, "dielectric constant κ": {"bar": "missed, with an error in a change of 37% (45% among films), against a bar of 15% and 90% for predicting no change", "least_change_taken_as_resolved": "57%"}, "mean bond length": {"bar": "missed, with an error in a change of 2.7% among films, against a bar of 2% and 22% for predicting no change", "least_change_taken_as_resolved": "4%"}, "mean coordination number": {"bar": "missed, with an error in a change of 13% (15% among films), against a bar of 10% and 69% for predicting no change", "least_change_taken_as_resolved": "17%"}}}, "atoms_in_the_cell": {"Ga": 27, "In": 11, "O": 60, "Zn": 3}, "density_g_per_cm3": 5.725, "youngs_modulus_gpa": 105.114, "mean_coordination": 4.805, "mean_bond_length_angstrom": 1.974, "formation_energy_ev_per_atom": -1.904, "static_dielectric_constant": 13.45, "refractive_index": 2.004, "bulk_modulus_gpa": 106.735, "shear_modulus_gpa": 39.343, "electronic_dielectric_constant": 3.862, "hse06_gap_between_levels_at_gamma_ev": 2.891, "failures": [], "structure_from_the_learned_potential": {"cubic_cell_side_angstrom": 10.801, "positions_angstrom": {"Ga": [[3.63, 6.703, 6.705], [10.35, 9.789, 3.522], [9.742, 2.487, 1.94], [3.857, 4.062, 0.285], [6.933, 3.32, 10.489], [9.609, 10.728, 8.485], [0.112, 10.612, 0.616], [2.96, 9.518, 10.695], [7.828, 0.481, 0.53], [6.741, 9.52, 8.943], [6.052, 2.991, 2.552], [10.144, 5.92, 6.841], [2.512, 6.712, 0.472], [9.802, 7.667, 1.202], [0.631, 4.88, 1.742], [9.624, 1.418, 6.058], [5.226, 4.259, 8.06], [7.596, 6.62, 7.638], [4.664, 0.112, 4.369], [8.891, 7.047, 4.342], [5.715, 7.589, 4.26], [9.87, 2.517, 9.489], [5.147, 6.944, 9.475], [2.265, 1.601, 5.911], [7.748, 9.541, 6.014], [7.401, 5.775, 2.02], [2.702, 9.487, 2.69]], "In": [[3.71, 9.675, 7.407], [1.434, 7.197, 4.776], [5.735, 8.888, 1.509], [4.394, 4.304, 5.075], [4.674, 1.093, 9.949], [0.38, 7.977, 8.976], [1.014, 3.848, 4.557], [1.6, 4.349, 7.856], [7.594, 0.658, 3.718], [9.537, 5.288, 10.207], [2.658, 1.89, 2.038]], "O": [[9.547, 8.188, 2.929], [7.44, 8.136, 4.816], [3.628, 5.133, 7.822], [1.886, 10.475, 1.121], [3.607, 0.337, 5.948], [2.968, 2.262, 10.67], [9.792, 4.233, 1.239], [4.726, 9.11, 3.622], [8.058, 2.367, 2.675], [8.134, 2.306, 5.433], [10.198, 0.33, 2.236], [10.283, 7.262, 5.522], [2.284, 4.913, 0.925], [10.005, 1.699, 7.854], [0.971, 6.36, 7.789], [8.174, 10.396, 9.73], [6.324, 10.668, 5.386], [6.132, 8.309, 10.239], [3.223, 8.118, 1.533], [0.278, 3.917, 9.488], [4.209, 5.94, 10.657], [5.572, 3.187, 6.654], [0.784, 2.895, 2.498], [2.28, 7.985, 9.904], [8.379, 6.617, 0.667], [2.325, 2.392, 7.598], [10.319, 8.973, 0.032], [0.371, 6.51, 0.607], [4.483, 7.832, 8.018], [5.118, 6.406, 5.518], [6.297, 5.735, 8.586], [4.28, 3.246, 1.901], [7.31, 8.445, 7.531], [1.219, 8.987, 3.666], [9.184, 10.46, 4.792], [2.602, 5.524, 5.428], [2.744, 8.224, 6.116], [4.523, 10.29, 0.546], [6.666, 4.289, 1.215], [8.434, 5.502, 3.517], [2.891, 2.875, 4.666], [0.042, 4.268, 6.344], [9.287, 6.573, 8.537], [6.075, 4.215, 3.936], [6.14, 7.076, 2.506], [5.648, 1.375, 3.407], [2.954, 10.605, 9.127], [6.419, 1.629, 0.228], [8.311, 3.702, 9.394], [5.566, 0.024, 8.308], [10.656, 9.474, 7.769], [8.286, 5.656, 6.245], [0.75, 5.599, 3.431], [9.142, 1.779, 0.303], [0.19, 0.748, 9.855], [0.505, 1.654, 5.26], [5.169, 3.404, 9.699], [7.401, 10.174, 1.913], [3.079, 0.359, 3.333], [8.253, 0.164, 7.097]], "Zn": [[7.76, 4.18, 4.955], [1.826, 1.443, 9.179], [6.621, 1.465, 6.626]]}}, "structure_relaxed_by_dft": {"cubic_cell_side_angstrom": 10.765, "positions_angstrom": {"Ga": [[3.616, 6.675, 6.688], [10.322, 9.768, 3.52], [9.704, 2.485, 1.93], [3.834, 4.04, 0.277], [6.918, 3.3, 10.428], [9.593, 10.698, 8.47], [0.12, 10.59, 0.618], [2.954, 9.484, 10.67], [7.815, 0.476, 0.56], [6.726, 9.498, 8.918], [6.047, 2.971, 2.514], [10.103, 5.9, 6.817], [2.494, 6.682, 0.47], [9.758, 7.659, 1.18], [0.609, 4.874, 1.743], [9.589, 1.4, 6.028], [5.208, 4.237, 8.018], [7.562, 6.591, 7.605], [4.647, 0.109, 4.366], [8.867, 7.015, 4.315], [5.694, 7.551, 4.255], [9.846, 2.519, 9.44], [5.132, 6.916, 9.451], [2.261, 1.589, 5.863], [7.739, 9.504, 6.004], [7.377, 5.742, 2.009], [2.709, 9.45, 2.701]], "In": [[3.699, 9.643, 7.394], [1.425, 7.173, 4.774], [5.723, 8.857, 1.516], [4.386, 4.279, 5.014], [4.654, 1.098, 9.935], [0.384, 7.951, 8.934], [0.993, 3.835, 4.54], [1.599, 4.338, 7.828], [7.564, 0.666, 3.736], [9.495, 5.276, 10.162], [2.653, 1.896, 2.065]], "O": [[9.514, 8.173, 2.912], [7.417, 8.101, 4.8], [3.608, 5.126, 7.83], [1.886, 10.447, 1.136], [3.611, 0.343, 5.951], [2.938, 2.261, 10.645], [9.726, 4.236, 1.229], [4.688, 9.068, 3.617], [8.013, 2.358, 2.655], [8.088, 2.274, 5.401], [10.149, 0.354, 2.234], [10.243, 7.26, 5.515], [2.273, 4.887, 0.956], [10.013, 1.704, 7.806], [0.989, 6.348, 7.741], [8.161, 10.352, 9.724], [6.295, 10.606, 5.384], [6.108, 8.29, 10.22], [3.216, 8.084, 1.525], [0.296, 3.92, 9.467], [4.188, 5.904, 10.623], [5.548, 3.167, 6.603], [0.767, 2.899, 2.49], [2.284, 7.955, 9.853], [8.335, 6.61, 0.643], [2.329, 2.396, 7.548], [10.298, 8.954, 0.008], [0.371, 6.498, 0.587], [4.493, 7.814, 7.984], [5.114, 6.361, 5.519], [6.285, 5.697, 8.575], [4.268, 3.235, 1.898], [7.294, 8.414, 7.512], [1.218, 8.956, 3.665], [9.165, 10.423, 4.809], [2.595, 5.486, 5.406], [2.738, 8.207, 6.092], [4.516, 10.269, 0.566], [6.638, 4.28, 1.175], [8.433, 5.459, 3.493], [2.879, 2.862, 4.601], [0.03, 4.241, 6.328], [9.262, 6.562, 8.504], [6.07, 4.217, 3.891], [6.113, 7.042, 2.5], [5.619, 1.362, 3.388], [2.95, 10.581, 9.103], [6.396, 1.622, 0.26], [8.285, 3.69, 9.312], [5.558, 0.056, 8.278], [10.633, 9.448, 7.719], [8.249, 5.625, 6.21], [0.718, 5.601, 3.435], [9.106, 1.793, 0.286], [0.194, 0.754, 9.817], [0.503, 1.642, 5.209], [5.146, 3.358, 9.648], [7.382, 10.133, 1.949], [3.049, 0.366, 3.357], [8.213, 0.172, 7.109]], "Zn": [[7.732, 4.146, 4.941], [1.823, 1.46, 9.133], [6.555, 1.426, 6.658]]}}, "run_times": ["r²SCAN response to a field in our DFT code, 4 runs (98 to 101 atoms): 25 to 27 s each on one H100."]}